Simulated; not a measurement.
{"material": "amorphous Ge₃₃Te₆₁Se₆", "nominal_atomic_percent": {"Ge": 33.0, "Se": 6.0, "Te": 61.0}, "how_its_cells_were_made": "A learned potential (a NEP) cooled 6 melts of about 100 atoms (starting temperature 1200 K) at 0.7 to 2.1 K/ps, under 0.3 GPa, and another, PET-MAD, annealed them. VASP, in r²SCAN+rVV10 without spin, then relaxed each glass's atoms and volume at 0 K. The melts were cooled under a load, which was chosen to bring six trial glasses near their measured densities. So fast a quench leaves more disorder than a real glass has, and the composition may really crystallise or unmix.", "cell": "Number 1 of 6. One cell's values scatter about the glass's.", "atoms_in_the_cell": {"Ge": 33, "Se": 6, "Te": 61}, "structure": {"method": "A learned potential's quench, last relaxed in r²SCAN+rVV10 by our DFT code.", "cubic_cell_side_angstrom": 14.939, "positions_angstrom": {"Ge": [[8.56, 13.25, 13.06], [5.98, 7.91, 10.51], [13.45, 12.14, 3.08], [13.91, 11.58, 10.57], [4.88, 0.2, 7.2], [2.2, 0.8, 9.98], [7.15, 12.29, 1.34], [0.66, 0.9, 1.54], [3.6, 0.38, 3.7], [0.29, 2.95, 8.48], [10.32, 3.89, 13.68], [13.25, 10.11, 6.38], [0.24, 8.04, 10.07], [6.55, 5.29, 12.61], [5.78, 11.71, 8.22], [8.22, 12.92, 5.4], [10.23, 10.16, 0.2], [13.89, 4.22, 14.69], [1.47, 7.06, 0.92], [9.35, 5.4, 6.5], [10.54, 11.33, 8.75], [6.97, 5.09, 4.11], [12.19, 4.34, 1.67], [11.74, 13.82, 5.76], [9.97, 7.69, 0.6], [11.28, 13.18, 1.64], [2.28, 6.54, 7.92], [8.32, 0.97, 11.03], [4.66, 11.66, 4.57], [12.02, 5.27, 8.72], [12.35, 1.21, 3.5], [2.91, 4.01, 2.4], [1.8, 9.65, 4.17]], "Se": [[12.76, 3.51, 3.84], [13.71, 0.12, 5.13], [1.35, 1.66, 3.67], [10.26, 3.12, 0.99], [4.56, 1.81, 5.52], [11.82, 11.58, 4.92]], "Te": [[0.53, 5.87, 3.03], [2.22, 6.42, 10.53], [0.74, 12.09, 4.56], [7.37, 14.36, 7.62], [4.35, 1.17, 14.43], [14.68, 6.59, 13.91], [14.31, 8.3, 4.36], [8.61, 14.41, 0.44], [13.01, 0.65, 1.02], [4.33, 9.45, 9.09], [0.9, 8.74, 7.64], [5.86, 5.37, 9.96], [4.59, 7.38, 7.02], [5.21, 8.58, 12.94], [11.87, 6.18, 6.25], [0.88, 0.51, 7.78], [10.22, 6.49, 13.27], [6.47, 14.01, 11.61], [9.4, 4.99, 9.21], [4.42, 7.78, 3.21], [12.59, 3.2, 12.6], [1.23, 4.52, 6.61], [12.37, 11.54, 14.55], [12.82, 6.98, 10.56], [8.04, 7.22, 5.19], [4.07, 13.43, 0.41], [8.08, 11.15, 9.84], [1.23, 2.84, 14.78], [4.67, 11.08, 11.95], [11.31, 6.62, 2.54], [8.31, 10.65, 13.45], [6.35, 13.65, 3.62], [4.01, 6.11, 0.74], [1.57, 9.79, 1.36], [1.2, 3.01, 10.92], [1.3, 13.48, 0.66], [2.11, 13.81, 11.7], [9.31, 11.0, 2.53], [8.42, 2.08, 8.55], [4.63, 1.53, 9.46], [14.45, 11.88, 8.04], [0.6, 9.93, 11.78], [11.5, 10.91, 11.16], [6.83, 10.61, 6.0], [12.66, 2.77, 8.58], [10.45, 14.5, 11.7], [8.48, 3.26, 5.3], [10.97, 9.11, 7.37], [3.45, 13.01, 6.69], [7.97, 2.88, 12.94], [4.37, 10.05, 1.38], [4.39, 5.04, 4.61], [7.19, 5.23, 1.48], [7.56, 7.95, 1.66], [13.28, 9.69, 2.02], [5.03, 2.18, 2.02], [14.31, 13.87, 11.79], [8.43, 8.4, 9.78], [10.07, 14.93, 4.08], [4.23, 4.21, 13.32], [10.96, 13.89, 8.24]]}}, "density": {"method": "The volume that VASP's r²SCAN+rVV10 gave after the learned potential's quench.", "known_error": "It was about 4% under the measured density in 32 chalcogenide glasses and films.", "g_per_cm3": 5.31}, "thermal_conductivity": {"method": "Calculated by the harmonic theory of Allen and Feldman, in r²SCAN+rVV10 without spin, by our plane-wave PAW DFT code. That relaxed the cell's atoms again at its volume, to 0.003 eV/Å, and found its force constants by perturbation theory, at 300 eV and Γ. They were interpolated to 4×4×4 wavevectors. The long-ranged forces of the Born charges are left out in this cell, where the filled and empty levels at that k-point, which may be a defect's, lie within 0.5 eV, and the levels there are smeared by 0.05 eV. A mode's diffusivity sums its couplings to the others by the heat flux, and we gave that sum's delta function a Gaussian's standard deviation of 0.29 meV, which is four spacings of the lower half of the modes. The modes have Bose–Einstein statistics, and the structure is frozen at every temperature. Anharmonicity, the long free paths of sound waves, any electrons' heat and a film's interfaces are left out.", "known_error": "It usually reads low, and it failed its check on changes. For about 35 chalcogenide glasses and films at room temperature, it gave a median of about 0.75 of the measured value, and 0.6 to 1.15 for eight in ten. Most bulk selenides read about 0.7, as did Ge₂Sb₂Te₅, the best-measured film, while one laboratory's films and two Te-rich glasses mostly read high. It followed the changes among bulk Ge–Ga–Se glasses, but among like tellurides it did worse than assuming none. Other temperatures are unchecked, and many such glasses soften or crystallise below 600 K.", "at_300_k_w_per_m_k": 0.136, "along_x_y_and_z_at_300_k_w_per_m_k": [0.14, 0.15, 0.117], "by_temperature_w_per_m_k": {"100 K": 0.128, "150 K": 0.133, "200 K": 0.135, "250 K": 0.136, "300 K": 0.136, "400 K": 0.137, "500 K": 0.137, "600 K": 0.137}}, "notes_on_the_results": {"remarks": ["1 of the 6 melts showed Bragg peaks at first, and ended amorphous only when cooled again, faster."]}, "run_times": ["r²SCAN+rVV10 relaxation, perturbation theory and Allen–Feldman sums in our DFT code (100 atoms): 2,946 s on 16 vCPUs (AMD EPYC)."]}